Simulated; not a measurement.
{"material": "amorphous Tm₀.₅Zn₀.₅O₀.₉₁N₀.₂₃ on 4H-SiC", "family": "amorphous insulators on GaN and silicon carbide", "design": {"channel": "4H-SiC", "host": "Tm", "guest": "Zn", "share": 0.5, "nitrogen": 0.2}, "what": "one cell of amorphous Tm₀.₅Zn₀.₅O₀.₉₁N₀.₂₃", "formula": "Tm27Zn27N13O48", "method": "Quenched from the melt with the learned potential PET-MAD, which also gave the vibrations, and relaxed with its cell in r²SCAN (our DFT code). The gap with vibrations is from one snapshot, so its difference from the gap at rest is noisy. A gap is at Γ. It passes over one filled level for every 20 anions, and up to as many empty ones that are spread over fewer than ten atoms. The optical permittivity is from r²SCAN in VASP.", "check_against_measurements": {"summary": "Barriers for holes were compared with 18 photoemission values from three groups, mostly of simple oxides on GaN. A change of insulator within one group's values was 0.63 eV off, against 1.03 eV for predicting no change, but among the metal oxides alone it was hardly better than predicting no change. Barriers for electrons failed the same check (1.6 eV off, no better than no change), and oxynitrides, the interface's own dipole and the other properties are unchecked.", "properties": {"barrier for holes": {"bar": "missed, with an error in a change of 0.63 eV, where 0.5 was allowed and predicting no change gives 1.03", "least_change_taken_as_resolved": "0.65 eV"}}, "failed": {"barrier for electrons": "an error in a change of 1.63 eV, against a bar of 0.50 and 1.60 for predicting no change"}}, "known_limit": "Against 12 measured cases on GaN and SiC, ten of this method's conduction edges were within about 0.8 eV, as often high as low. MgO's was about 3 eV too low, and that of an oxide of Al and Ti 1.5 eV too high. So a change in the barrier for electrons between insulators was no better than predicting none. Where our DFT code holds a lanthanide's 4f shell in the core, it uses pslibrary's PAW files with an added f projector. That projector was set by agreement with VASP, so a repeat in VASP isn't wholly independent.", "caveats": ["The learned potential treated Tm as Lu. DFT has Tm with its 4f shell in the core, so the edges leave out any 4f levels.", "By our own rule, a cell is partly crystallised if its cations' strongest Bragg peak is over half a perfect crystal's. Glassy ones have 0.15 to 0.4 of it, and some lie between.", "The hybrid's gaps of these glasses can miss those of real films by about 2 eV either way. Silica's is 9.9 eV against a measured 8.9 (Afanas'ev and Stesmans, 2000), and MgO's barriers on GaN are 2.3 eV for holes and 0.1 for electrons, against a measured 1.2 and 2.8 (Supardan and colleagues, 2019)."], "quench_ps": 15.6, "partly_crystallised": false, "density_g_cm3": 7.515, "optical_permittivity_zz": 4.385, "gap_ev": {"r2scan": 1.986, "hse06": 2.899, "dielectric_dependent_pbe0": 3.448, "dielectric_dependent_pbe0_with_vibrations": 3.273}, "cations": {"Tm": {"anions_around": 5.889, "median_bond_angstrom": 2.234}, "Zn": {"anions_around": 3.444, "median_bond_angstrom": 1.993}}, "largest_force_left_ev_angstrom": 0.013, "structure_from_learned_potential": {"lattice_angstrom": [[11.642, 0.0, 0.0], [0.0, 11.642, 0.0], [0.0, 0.0, 11.642]], "sites_fractional": [["Tm", 0.8899, 0.1671, 0.3576], ["O", 0.6472, 0.7867, 0.686], ["O", 0.4332, 0.7529, 0.5496], ["Zn", 0.3645, 0.6031, 0.4499], ["O", 0.623, 0.9397, 0.4737], ["O", 0.1316, 0.707, 0.7306], ["Tm", 0.3229, 0.7071, 0.7136], ["Tm", 0.4004, 0.425, 0.6704], ["O", 0.652, 0.2556, 0.5325], ["Zn", 0.545, 0.3781, 0.9495], ["N", 0.5889, 0.0728, 0.7145], ["O", 0.8986, 0.7513, 0.5723], ["Zn", 0.5845, 0.851, 0.0972], ["Zn", 0.5234, 0.1636, 0.5824], ["Zn", 0.9672, 0.9378, 0.1918], ["O", 0.7164, 0.6895, 0.4139], ["O", 0.7674, 0.5975, 0.84], ["Zn", 0.2459, 0.0592, 0.0026], ["Zn", 0.3326, 0.2909, 0.1223], ["O", 0.7119, 0.5059, 0.594], ["Tm", 0.2184, 0.0339, 0.273], ["Tm", 0.1989, 0.2624, 0.8635], ["N", 0.8834, 0.0437, 0.081], ["O", 0.9506, 0.3107, 0.2543], ["Tm", 0.5237, 0.9158, 0.6289], ["Tm", 0.4993, 0.151, 0.8585], ["O", 0.1807, 0.3565, 0.4042], ["N", 0.2517, 0.701, 0.3829], ["O", 0.111, 0.8912, 0.273], ["O", 0.3108, 0.6829, 0.8968], ["O", 0.6821, 0.3202, 0.0458], ["O", 0.862, 0.0772, 0.8331], ["Zn", 0.3256, 0.8116, 0.0238], ["O", 0.4235, 0.0337, 0.52], ["Tm", 0.2915, 0.8816, 0.4909], ["Zn", 0.4497, 0.5979, 0.9006], ["O", 0.9583, 0.8111, 0.861], ["O", 0.6469, 0.1099, 0.969], ["O", 0.8701, 0.9872, 0.6157], ["Tm", 0.3687, 0.3517, 0.3759], ["Tm", 0.0312, 0.4441, 0.3384], ["O", 0.8286, 0.454, 0.3753], ["Zn", 0.4967, 0.4902, 0.1647], ["O", 0.4742, 0.5908, 0.7318], ["N", 0.8151, 0.5758, 0.122], ["O", 0.9681, 0.2246, 0.5167], ["Zn", 0.6941, 0.7594, 0.8378], ["Tm", 0.7865, 0.8683, 0.4777], ["O", 0.9151, 0.336, 0.0372], ["O", 0.2806, 0.418, 0.8098], ["Tm", 0.5855, 0.1859, 0.1395], ["Tm", 0.5134, 0.0242, 0.3544], ["Tm", 0.79, 0.3773, 0.1863], ["Zn", 0.3489, 0.7618, 0.2621], ["O", 0.4664, 0.2, 0.3024], ["Tm", 0.65, 0.4108, 0.4414], ["N", 0.7083, 0.8196, 0.9914], ["O", 0.6077, 0.9963, 0.1923], ["Zn", 0.0384, 0.9511, 0.425], ["Tm", 0.0958, 0.708, 0.2432], ["Tm", 0.1253, 0.5078, 0.7584], ["O", 0.4436, 0.7844, 0.131], ["Tm", 0.5794, 0.6412, 0.5858], ["O", 0.4555, 0.2457, 0.0186], ["O", 0.1821, 0.3402, 0.0301], ["Zn", 0.6697, 0.2909, 0.6925], ["O", 0.3362, 0.891, 0.6885], ["N", 0.2043, 0.91, 0.9566], ["O", 0.0816, 0.0074, 0.7487], ["N", 0.9797, 0.5164, 0.6296], ["N", 0.1819, 0.0548, 0.464], ["O", 0.3794, 0.2651, 0.5713], ["N", 0.4739, 0.4849, 0.4826], ["O", 0.253, 0.1458, 0.1366], ["O", 0.99, 0.787, 0.1003], ["Zn", 0.7715, 0.0229, 0.2145], ["Tm", 0.053, 0.2302, 0.1136], ["N", 0.3484, 0.4355, 0.2057], ["Zn", 0.922, 0.6418, 0.8603], ["Zn", 0.2904, 0.1343, 0.5519], ["Zn", 0.9618, 0.5021, 0.0517], ["O", 0.077, 0.2934, 0.7309], ["O", 0.0578, 0.1306, 0.2775], ["Zn", 0.9987, 0.3625, 0.5946], ["Zn", 0.7003, 0.5614, 0.0], ["O", 0.1145, 0.8408, 0.5347], ["O", 0.2183, 0.6958, 0.1082], ["O", 0.629, 0.4602, 0.261], ["O", 0.5313, 0.3226, 0.7867], ["O", 0.8095, 0.3149, 0.7726], ["O", 0.0075, 0.6213, 0.3888], ["Zn", 0.8255, 0.4781, 0.7257], ["Zn", 0.1227, 0.2064, 0.4275], ["Tm", 0.0, 0.8502, 0.6834], ["Tm", 0.12, 0.7377, 0.9441], ["O", 0.3637, 0.9281, 0.3197], ["N", 0.052, 0.5596, 0.924], ["Zn", 0.7368, 0.6021, 0.2732], ["N", 0.5409, 0.5315, 0.0093], ["Tm", 0.8057, 0.2283, 0.9391], ["O", 0.7359, 0.2019, 0.259], ["Tm", 0.8547, 0.5916, 0.5016], ["Tm", 0.9728, 0.1373, 0.6922], ["Zn", 0.7513, 0.9808, 0.9865], ["Tm", 0.0, 0.9857, 0.9351], ["N", 0.8788, 0.9691, 0.3476], ["O", 0.0807, 0.5194, 0.1844], ["O", 0.2555, 0.5568, 0.6148], ["O", 0.3174, 0.1198, 0.8478], ["Tm", 0.1178, 0.6579, 0.5292], ["Zn", 0.7437, 0.033, 0.7118], ["O", 0.0833, 0.1442, 0.9527], ["Zn", 0.8352, 0.7387, 0.0707], ["Tm", 0.2281, 0.5104, 0.0793], ["Zn", 0.241, 0.9677, 0.7962]]}, "structure_after_r2scan": {"lattice_angstrom": [[11.608, 0.16, 0.123], [0.16, 11.922, 0.076], [0.123, 0.076, 11.622]], "sites_fractional": [["Tm", 0.8887, 0.1676, 0.356], ["O", 0.644, 0.7811, 0.687], ["O", 0.4338, 0.7555, 0.5491], ["Zn", 0.3642, 0.5993, 0.4427], ["O", 0.6234, 0.9365, 0.475], ["O", 0.1302, 0.7069, 0.7318], ["Tm", 0.3235, 0.7069, 0.7097], ["Tm", 0.3979, 0.4256, 0.6664], ["O", 0.6474, 0.2611, 0.5355], ["Zn", 0.5486, 0.3772, 0.9476], ["N", 0.5909, 0.0693, 0.7149], ["O", 0.9084, 0.7457, 0.5671], ["Zn", 0.5827, 0.8562, 0.1009], ["Zn", 0.5244, 0.1651, 0.5893], ["Zn", 0.9678, 0.9319, 0.1888], ["O", 0.7146, 0.6877, 0.4198], ["O", 0.7677, 0.6066, 0.8442], ["Zn", 0.2439, 0.0561, 0.0051], ["Zn", 0.3304, 0.2871, 0.1214], ["O", 0.7095, 0.5038, 0.5942], ["Tm", 0.217, 0.0323, 0.2729], ["Tm", 0.1979, 0.2581, 0.8595], ["N", 0.8818, 0.0369, 0.0781], ["O", 0.9486, 0.3108, 0.2548], ["Tm", 0.5251, 0.9174, 0.6332], ["Tm", 0.5022, 0.1554, 0.8589], ["O", 0.1807, 0.3497, 0.399], ["N", 0.2529, 0.7034, 0.3828], ["O", 0.1134, 0.8899, 0.2708], ["O", 0.3146, 0.6896, 0.8935], ["O", 0.683, 0.3193, 0.0461], ["O", 0.8741, 0.0921, 0.818], ["Zn", 0.3236, 0.8064, 0.0273], ["O", 0.4225, 0.036, 0.5247], ["Tm", 0.2926, 0.8864, 0.498], ["Zn", 0.4531, 0.5985, 0.8942], ["O", 0.9565, 0.8141, 0.8665], ["O", 0.6526, 0.1142, 0.9668], ["O", 0.8716, 0.9778, 0.6134], ["Tm", 0.3696, 0.3465, 0.375], ["Tm", 0.0288, 0.4403, 0.3385], ["O", 0.8277, 0.4625, 0.3711], ["Zn", 0.4949, 0.4849, 0.1643], ["O", 0.4712, 0.5866, 0.7261], ["N", 0.8115, 0.5765, 0.1202], ["O", 0.9622, 0.2316, 0.511], ["Zn", 0.6908, 0.7633, 0.8401], ["Tm", 0.7894, 0.8661, 0.4798], ["O", 0.9175, 0.3377, 0.0348], ["O", 0.27, 0.4133, 0.802], ["Tm", 0.588, 0.1864, 0.1383], ["Tm", 0.5133, 0.025, 0.3579], ["Tm", 0.789, 0.3774, 0.183], ["Zn", 0.3535, 0.768, 0.2694], ["O", 0.467, 0.1972, 0.3018], ["Tm", 0.65, 0.4131, 0.441], ["N", 0.7061, 0.8232, 0.9924], ["O", 0.6085, 0.9989, 0.1917], ["Zn", 0.0371, 0.9489, 0.423], ["Tm", 0.0983, 0.705, 0.2424], ["Tm", 0.1241, 0.5181, 0.7569], ["O", 0.443, 0.7898, 0.1345], ["Tm", 0.5794, 0.6446, 0.5809], ["O", 0.4583, 0.2476, 0.0178], ["O", 0.1833, 0.3384, 0.0276], ["Zn", 0.6702, 0.3137, 0.6874], ["O", 0.3382, 0.8884, 0.6902], ["N", 0.2042, 0.9095, 0.9621], ["O", 0.087, 0.9918, 0.7482], ["N", 0.9754, 0.5097, 0.6373], ["N", 0.1737, 0.0571, 0.4732], ["O", 0.3774, 0.2642, 0.5719], ["N", 0.4719, 0.483, 0.4807], ["O", 0.2552, 0.1436, 0.1372], ["O", 0.9867, 0.7804, 0.1075], ["Zn", 0.7733, 0.0235, 0.2155], ["Tm", 0.0569, 0.2333, 0.1142], ["N", 0.3466, 0.4283, 0.2031], ["Zn", 0.92, 0.6481, 0.8697], ["Zn", 0.2879, 0.1373, 0.5511], ["Zn", 0.962, 0.5032, 0.0528], ["O", 0.077, 0.2667, 0.7241], ["O", 0.0577, 0.1303, 0.277], ["Zn", 0.9925, 0.356, 0.6103], ["Zn", 0.6949, 0.5641, 0.0042], ["O", 0.116, 0.8424, 0.5342], ["O", 0.2182, 0.6884, 0.1041], ["O", 0.6287, 0.4625, 0.26], ["O", 0.5266, 0.3238, 0.7842], ["O", 0.7953, 0.3351, 0.7833], ["O", 0.0117, 0.6148, 0.3894], ["Zn", 0.8234, 0.4885, 0.7327], ["Zn", 0.1203, 0.2061, 0.4245], ["Tm", 0.9987, 0.8436, 0.6855], ["Tm", 0.1197, 0.74, 0.9455], ["O", 0.3652, 0.9303, 0.3269], ["N", 0.0532, 0.5661, 0.9276], ["Zn", 0.7383, 0.5988, 0.2765], ["N", 0.5377, 0.5274, 0.0059], ["Tm", 0.8108, 0.2332, 0.934], ["O", 0.7362, 0.2051, 0.2574], ["Tm", 0.8561, 0.5893, 0.5034], ["Tm", 0.9915, 0.1188, 0.668], ["Zn", 0.7482, 0.9803, 0.9909], ["Tm", 0.0004, 0.9918, 0.9291], ["N", 0.8788, 0.97, 0.347], ["O", 0.0803, 0.5176, 0.1843], ["O", 0.2543, 0.5609, 0.6131], ["O", 0.3202, 0.116, 0.8504], ["Tm", 0.1181, 0.6634, 0.5249], ["Zn", 0.7498, 0.0433, 0.7146], ["O", 0.086, 0.1429, 0.9568], ["Zn", 0.8326, 0.7381, 0.0728], ["Tm", 0.2273, 0.5064, 0.0744], ["Zn", 0.2473, 0.9651, 0.8022]]}, "run_times": ["r²SCAN and HSE06 on the channel's crystal in our DFT code (8 atoms): 8 s on 16 vCPUs (Intel Xeon).", "melt, quench and vibrations of the glass with PET-MAD, 6 runs (115 atoms): 1,995 to 2,146 s each on 4 vCPUs (AMD EPYC).", "r²SCAN relaxation of the glass in our DFT code, 6 runs (115 atoms): 164 to 689 s each on 16 vCPUs (AMD EPYC, Intel Xeon).", "levels of the glass in our DFT code, once with HSE06 and twice with dielectric-dependent PBE0, 6 runs (115 atoms): 320 to 669 s each on 16 vCPUs (AMD EPYC, Intel Xeon).", "melt and quench of the insulator on the channel with PET-MAD, 10 runs (290 atoms): 926 to 1,637 s each on 16 vCPUs (AMD EPYC).", "r²SCAN relaxation of the stack in our DFT code, 10 runs (386 atoms): 389 to 880 s each on 16 vCPUs (AMD EPYC, Intel Xeon)."]}